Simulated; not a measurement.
{"formula": "Ba2In7Ge", "space_group": "P-4m2", "property": "optical response and colour of a metal", "method": {"name": "r²SCAN", "program": "dft", "known_error": "In our tests on 21 metals, its reflectance near 633 nm missed the measured one by 4 percentage points in the median, but by 19 to 28 in copper, TiN and AuAl₂, and in an earlier test by 38 in VN."}, "notes": ["The spectrum is that of independent particles, without local fields or spin–orbit coupling. The free electrons' damping isn't calculated, but taken as 0.1 eV. The transitions between bands are smeared by 0.1 eV, and their lifetimes, which would smooth peaks and dips, are left out.", "A reflectance is a flat surface's at normal incidence, and the colour is that of its mirror reflection in daylight. They and ε are means over polarisations. The film is free-standing and has that mean ε, and the sunlight is AM1.5G. The sphere is far smaller than the wavelength, and a value for a range is a mean over photon energy. The dip is the lowest clear local minimum from 390 to 750 nm, and its place is only rough.", "The lowest plasmon is taken as the first energy at which ε₁ rises through zero with an ε₂ under 2, or under 5 if that zero is sharp. The strongest peak of energy loss can lie far higher. Over 8 eV ε₁ often grazes zero, so the plasmon can be many eV wide, and another zero could have counted. Its energy hasn't been tested against measurement."], "structure": {"cell": {"a": 5.034, "c": 11.715}, "sites": [["Ba", "2g", 0, 0.5, 0.2597], ["In", "1a", 0, 0, 0], ["In", "1b", 0.5, 0.5, 0], ["In", "1c", 0.5, 0.5, 0.5], ["In", "2g", 0, 0.5, 0.6219], ["In", "2g", 0, 0.5, 0.8647], ["Ge", "1d", 0, 0, 0.5]], "relaxed_in": "r²SCAN", "starting_structure": "a calculated one from the Alexandria database"}, "values": {"unscreened_plasma_energy_of_free_electrons_eV": 4.18, "least_unscreened_plasma_energy_over_polarisations_eV": 1.75, "polarisation_of_plasmon_and_onset": "across c", "lowest_plasmon_eV": 10.61, "interband_onset_eV": null, "reflectance_percent": {"450 nm": 63, "550 nm": 58, "633 nm": 58, "650 nm": 58}, "permittivity_at_633_nm": {"ε1": -1.9, "ε2": 24}, "dip_in_reflectance": {"wavelength_nm": 540, "reflectance_percent": 58}, "interband_ε2": {"0.5 eV": 43, "0.75 eV": 32, "1 eV": 28, "1.25 eV": 29, "1.5 eV": 27, "2 eV": 23, "3 eV": 14, "5 eV": 4.2}, "plasmonic_quality_−ε1/ε2_at_633_nm": 0.08, "colour_CIELAB": {"L*": 81, "a*": 1, "b*": -3, "C*": 4}, "sunlight_absorbed_by_an_opaque_piece_percent": 38, "daylight_through_a_10_nm_film_percent": 19, "width_of_hyperbolic_range_eV": 0.0, "absorption_of_a_small_sphere_in_water_um2_per_um3": {"400 to 700 nm": 13, "700 to 1350 nm": 4.5}, "mean_interband_ε2_from_800_to_2500_nm": 31}, "ground_state": {"method": "r²SCAN", "program": "dft", "energy_above_hull_meV_per_atom": 24, "magnetic_order": "none"}, "notes_on_the_results": {"notes": ["The free electrons' plasma energy is 4.18 eV (5.0 across c and 1.7 along c). The plasmon is given for light polarised across c, where the crystal conducts best. With the transitions between bands, the lowest plasmon lies at 10.61 eV, where that polarisation's ε₁ rises through zero and ε₂, with the free electrons' part, is 0.28.", "For light polarised across c, the ε₂ of the transitions between bands is already over 1 at 0.3 eV, the lowest energy that is looked at, so no onset is given. A clear window, in which it stays under 1 just above the plasmon, is looked for only where the plasmon lies under 5 eV.", "At 633 nm, by axis, ε is −4.1 + 22i across c and 2.5 + 27i along c.", "The absorption of a small sphere of it in water has no strong, clear peak between 0.5 and 5 eV, but rises to 116 μm² per μm³ by 5 eV. The sphere's plasmon needs ε₁ near −3.5 and a small ε₂.", "From 0.62 eV to 2.29 eV, ε₁ is negative for one polarisation and positive for another, and that is the widest of several such stretches. But to count as hyperbolic it has to be larger in size than ε₂ in both, and no such range is 0.05 eV wide. Within that stretch it comes nearest at 0.76 eV, where ε is −27 + 45i across c and 11 + 17i along c."]}, "run_times": {"this_property": ["r²SCAN single point with independent-particle optics (10 atoms, 196 k-points, 98-point k-mesh for the optics, 155 bands, k·p interpolation between the k-points): 1.7 min on 4 vCPUs (AMD EPYC)."]}}